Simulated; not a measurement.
{"formula": "K3Os(SO2)(CN)4·H2O", "space_group": "P-1", "property": "band gap", "method": {"name": "HSE06, without phonons or spin–orbit coupling, but for the values that name the coupling", "program": "dft"}, "notes": ["If this gap lies between the filled and the empty d levels of Os, excitations within that shell can absorb light far below it.", "The change that spin–orbit coupling makes to the gap is from HSE06 made self-consistent with it.", "Coordinates of k are in the reciprocal axes of the conventional cell."], "values": {"band_gap_eV": 3.45, "gap_type": "direct", "valence_top_at": "zone-boundary point k = (0, 0.5, 0.5)", "conduction_bottom_at": "zone-boundary point k = (0, 0.5, 0.5)", "least_direct_gap_eV": 3.45, "band_gap_with_spin_orbit_eV": 3.35, "least_direct_gap_with_spin_orbit_eV": 3.35}, "structure": {"cell": {"a": 7.863, "b": 8.732, "c": 8.913, "alpha": 84.56, "beta": 64.25, "gamma": 82.69}, "sites": [["K", "2i", -0.0001, 0.2478, 0.0831], ["K", "2i", 0.2213, 0.3813, 0.5702], ["K", "2i", 0.239, 0.8551, 0.4392], ["Os", "2i", 0.4932, 0.3411, 0.0587], ["C", "2i", 0.2888, 0.2208, 0.2342], ["C", "2i", 0.3195, 0.8476, 0.0013], ["C", "2i", 0.4159, 0.6301, 0.7637], ["C", "2i", 0.4146, 0.2834, 0.885], ["O", "2i", 0.081, 0.5349, 0.1237], ["O", "2i", 0.1706, 0.0439, 0.6894], ["O", "2i", 0.1898, 0.5912, 0.3275], ["N", "2i", 0.1576, 0.1656, 0.3378], ["N", "2i", 0.1956, 0.9459, 0.0443], ["N", "2i", 0.3602, 0.6337, 0.6611], ["N", "2i", 0.3749, 0.237, 0.7868], ["H", "2i", 0.0424, 0.0517, 0.7794], ["H", "2i", 0.2488, 0.0811, 0.7355], ["S", "2i", 0.2511, 0.5435, 0.1542]], "relaxed_in": "r²SCAN+rVV10", "starting_structure": "a measured one from the Crystallography Open Database"}, "ground_state": {"method": "r²SCAN+rVV10", "program": "dft", "energy_above_hull_meV_per_atom": 159, "band_gap_eV": 2.64, "band_gap_with_spin_orbit_eV": 2.57, "magnetic_order": "none"}, "notes_on_the_results": {"on_the_method": {"known_error": "In our tests on 13 compounds of Ru, Rh or Os without moments, to which it gave under 2.3 eV, HSE06's gap was always wider than the measured one, by 0.35 eV on average."}}, "run_times": {"this_property": ["HSE06 single point with band energies (36 atoms, 3×3×3 k-mesh, bands at 8 k-points): 52 s on 32 vCPUs (AMD EPYC).", "HSE06 single point with band energies (36 atoms, 8 k-points, bands at 1 k-point): 34 s on 16 vCPUs (AMD EPYC).", "HSE06+SOC single point with band energies (36 atoms, 8 k-points, bands at 1 k-point): 2.4 min on 32 vCPUs (AMD EPYC).", "Together these used 1.9 vCPU-hours."]}}